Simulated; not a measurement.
{"formula": "PdGa4", "space_group": "P-42_1c", "property": "optical response and colour of a metal", "method": {"name": "r²SCAN", "program": "dft", "known_error": "In our tests on 21 metals, its reflectance near 633 nm missed the measured one by 4 percentage points in the median, but by 19 to 28 in copper, TiN and AuAl₂, and in an earlier test by 38 in VN."}, "notes": ["The spectrum is that of independent particles, without local fields or spin–orbit coupling. The free electrons' damping isn't calculated, but taken as 0.1 eV. The transitions between bands are smeared by 0.1 eV, and their lifetimes, which would smooth peaks and dips, are left out.", "A reflectance is a flat surface's at normal incidence, and the colour is that of its mirror reflection in daylight. They and ε are means over polarisations. The film is free-standing and has that mean ε, and the sunlight is AM1.5G. The sphere is far smaller than the wavelength, and a value for a range is a mean over photon energy.", "The lowest plasmon is taken as the first energy at which ε₁ rises through zero with an ε₂ under 2, or under 5 if that zero is sharp. The strongest peak of energy loss can lie far higher. Over 8 eV ε₁ often grazes zero, so the plasmon can be many eV wide, and another zero could have counted. Its energy hasn't been tested against measurement."], "structure": {"cell": {"a": 5.086, "c": 6.566}, "sites": [["Pd", "2a", 0, 0, 0], ["Ga", "8e", 0.0969, 0.2575, 0.3436]], "relaxed_in": "r²SCAN", "starting_structure": "a calculated one from the Alexandria database"}, "values": {"unscreened_plasma_energy_of_free_electrons_eV": 6.24, "least_unscreened_plasma_energy_over_polarisations_eV": 4.82, "polarisation_of_plasmon_and_onset": "across c", "lowest_plasmon_eV": 13.86, "interband_onset_eV": null, "reflectance_percent": {"450 nm": 72, "550 nm": 73, "633 nm": 75, "650 nm": 75}, "permittivity_at_633_nm": {"ε1": -21, "ε2": 31}, "interband_ε2": {"0.5 eV": 115, "0.75 eV": 82, "1 eV": 64, "1.25 eV": 49, "1.5 eV": 39, "2 eV": 29, "3 eV": 16, "5 eV": 6.0}, "plasmonic_quality_−ε1/ε2_at_633_nm": 0.69, "colour_CIELAB": {"L*": 88, "a*": 1, "b*": 1, "C*": 2}, "sunlight_absorbed_by_an_opaque_piece_percent": 25, "daylight_through_a_10_nm_film_percent": 14, "width_of_hyperbolic_range_eV": 0.0, "absorption_of_a_small_sphere_in_water_um2_per_um3": {"400 to 700 nm": 8.6, "700 to 1350 nm": 2.2}, "mean_interband_ε2_from_800_to_2500_nm": 66}, "ground_state": {"method": "r²SCAN", "program": "dft", "energy_above_hull_meV_per_atom": 113, "magnetic_order": "none"}, "notes_on_the_results": {"notes": ["The free electrons' plasma energy is 6.24 eV (6.8 across c and 4.8 along c). The plasmon is given for light polarised across c, where the crystal conducts best. With the transitions between bands, the lowest plasmon lies at 13.86 eV, where that polarisation's ε₁ rises through zero and ε₂, with the free electrons' part, is 0.47.", "For light polarised across c, the ε₂ of the transitions between bands is already over 1 at 0.3 eV, the lowest energy that is looked at, so no onset is given. A clear window, in which it stays under 1 just above the plasmon, is looked for only where the plasmon lies under 5 eV.", "At 633 nm, by axis, ε is −28 + 28i across c and −7.1 + 37i along c. Depending on the polarisation, it reflects 79% across c and 66% along c, a contrast of 13 points.", "The absorption of a small sphere of it in water has no strong, clear peak between 0.5 and 5 eV, but rises to 72 μm² per μm³ by 5 eV. The sphere's plasmon needs ε₁ near −3.5 and a small ε₂.", "From 0.92 eV to 1.77 eV, ε₁ is negative for one polarisation and positive for another. But to count as hyperbolic it has to be larger in size than ε₂ in both, and no such range is 0.05 eV wide. Within that stretch it comes nearest at 1.28 eV, where ε is −57 + 54i across c and 14 + 38i along c."]}, "run_times": {"this_property": ["r²SCAN single point with independent-particle optics (10 atoms, 360 k-points, 180-point k-mesh for the optics, 133 bands, k·p interpolation between the k-points): 85 s on 4 vCPUs (AMD EPYC)."]}}